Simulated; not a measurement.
{"formula": "Ag3WCl8", "space_group": "C222", "property": "electric field gradients and quadrupole couplings", "method": {"name": "r²SCAN+U+rVV10 (U = 3 eV on W)", "program": "dft", "known_error": "In our tests on 74 crystals, none a known magnet or with a U, 83 quadrupole couplings lay typically 10% from the measured ones, but small ones can be far off, and in four salts with nearly degenerate d orbitals Fe's Mössbauer splittings were mostly 1.6 to 3 times too large."}, "notes": ["The gradients are for atoms at rest. Vzz is the tensor's principal value of largest size. A coupling is the size of eQVzz/h, for the isotope's tabulated quadrupole moment Q (Stone, IAEA, INDC(NDS)-0833, 2021). A site's number counts its element's sites in the structure's order.", "Spin–orbit coupling is left out, which can move the gradients at and beside W. In our tests it moved some heavy elements' by next to nothing, and Bi's in Bi₂Se₃ by over half.", "We haven't compared a gradient at W with measurement, so the known error doesn't cover it.", "The gradients are those of the magnetic state, whose order, uneven filling of the orbitals or slight distortion can give a site a gradient or an asymmetry that the structure's symmetry forbids. Where it makes a site's atoms differ, the largest is given. An NQR line leaves out the hyperfine field of that order, which would split it.", "The remaining notes are on the crystal's structure and ground state.", "The magnetic orders were compared without spin–orbit coupling, which is strong on W, and can change which is lowest.", "r²SCAN+U+rVV10 can choose the wrong magnetic order, or give one to a crystal that really has none.", "A U can give moments to a compound with one d electron that really has none, as it does the metal SrVO₃, and VO₂, whose ions really pair."], "caution": "The crystal's structure or ground state is in some doubt; see the notes after the results.", "values": {"sites": {"Ag1": {"Vzz_1e21_V_per_m2": -13.1, "asymmetry": 0.62}, "Ag2": {"Vzz_1e21_V_per_m2": -6.63, "asymmetry": 0.15}, "W": {"Vzz_1e21_V_per_m2": 7.1, "asymmetry": 0.35}, "Cl1": {"Vzz_1e21_V_per_m2": -12.6, "asymmetry": 0.61, "Vzz_axis": "at 90° to its shortest bond (to Ag)", "isotope": "35Cl", "quadrupole_coupling_size_MHz": 25.0, "highest_NQR_line_MHz": 13.2}, "Cl2": {"Vzz_1e21_V_per_m2": 8.38, "asymmetry": 0.39, "Vzz_axis": "along b (towards a neighbouring W)", "isotope": "35Cl", "quadrupole_coupling_size_MHz": 16.6, "highest_NQR_line_MHz": 8.48}, "Cl3": {"Vzz_1e21_V_per_m2": 13.2, "asymmetry": 0.51, "Vzz_axis": "towards a neighbouring W", "isotope": "35Cl", "quadrupole_coupling_size_MHz": 26.1, "highest_NQR_line_MHz": 13.6}}}, "structure": {"cell": {"a": 8.859, "b": 8.246, "c": 8.306}, "sites": [["Ag", "2a", 0, 0, 0], ["Ag", "4k", 0.25, 0.25, 0.8719], ["W", "2d", 0, 0, 0.5], ["Cl", "4g", 0, 0.3007, 0], ["Cl", "4h", 0, 0.2762, 0.5], ["Cl", "8l", 0.1936, 0.0115, 0.3007]], "relaxed_in": "r²SCAN+U+rVV10 (U = 3 eV on W)", "starting_structure": "a calculated one from the Alexandria database"}, "ground_state": {"method": "r²SCAN+U+rVV10", "program": "dft", "energy_above_hull_meV_per_atom": 55, "magnetic_order": "ferromagnetic", "kind_of_order_is_decided_in_this_method": false}, "notes_on_the_results": {"notes": ["By Löwdin's projections, Cl1's p orbital along the axis of Vzz holds 1.98 electrons, and the two across it 1.80 each on average; Cl2's p orbital along the axis of Vzz holds 1.66 electrons, and the two across it 1.80 each on average; Cl3's p orbital along the axis of Vzz holds 1.66 electrons, and the two across it 1.87 each on average. These counts move charge from anions to cations, so they compare only between sites with like neighbours, and to about 0.03 electron. In our tests such counts followed large changes of a gradient, but not always those of about 10%.", "The remaining notes are on the crystal's structure and ground state.", "The magnetic order is undecided, since the lowest states are too close to rank with confidence.", "The gap depends on the order: in r²SCAN+U+rVV10 and on the same k-points, another state, with opposed spins and no net moment, has a gap that is 0.11 eV wider.", "The electrons with a U may settle in several states, and this is the lowest that a search found in this cell.", "The gap in r²SCAN+U+rVV10 may be too narrow, but a U on Mo or W can also open a gap in a crystal that is really a metal."]}, "run_times": {"this_property": ["r²SCAN+U+rVV10 single point with electric field gradients (12 atoms, 144 k-points, spin-polarised): 38 s on 16 vCPUs (Intel Xeon).", "r²SCAN+U+rVV10 single point (12 atoms, 144 k-points, spin-polarised): 56 s on 16 vCPUs (Intel Xeon).", "Together these used 25 vCPU-minutes."]}}